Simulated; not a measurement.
{"formula": "SrCaFe2As2F2", "space_group": "P4mm", "property": "band gap and magnetic moments under pressure", "method": {"name": "r²SCAN, from cells of slightly less and more volume with the shape and atoms relaxed, at 0 K", "program": "dft", "known_error": "In our tests of r²SCAN on nine mostly stiff crystals without moments, the gap's dE/d ln V was on average 1.0 eV from the measured one and its dE/dP 7 meV per GPa, though a soft crystal's error per GPa can be many times that, and those tests say nothing of a magnet's slopes."}, "notes": ["The remaining notes are on the crystal's structure and ground state.", "In square sheets of Fe in tetrahedra, r²SCAN gives moments that are too large, and often a gap. Real crystals with such sheets are mostly metals, with smaller moments or, as in FeSe and LiFeAs, no magnetic order.", "r²SCAN can choose the wrong magnetic order, or give one to a crystal that really has none."], "caution": "The crystal's structure or ground state is in some doubt; see the notes after the results.", "values": {"gap_slope_with_pressure_meV_per_GPa": -24.6, "gap_slope_with_log_volume_eV": 1.68, "least_direct_gap_slope_with_log_volume_eV": 2.34, "log_moment_slope_with_log_volume": 0.48, "hydrostatic_bulk_modulus_GPa": 68.4}, "structure": {"cell": {"a": 3.978, "c": 8.791}, "sites": [["Sr", "1a", 0, 0, 0], ["Ca", "1b", 0.5, 0.5, 0.3082], ["Fe", "2c", 0.5, 0, 0.6487], ["As", "1a", 0, 0, 0.488], ["As", "1b", 0.5, 0.5, 0.811], ["F", "2c", 0.5, 0, 0.1664]], "relaxed_in": "r²SCAN", "starting_structure": "a calculated one from the Open Quantum Materials Database"}, "ground_state": {"method": "r²SCAN", "program": "dft", "energy_above_hull_meV_per_atom": 4, "band_gap_eV": 0.43, "magnetic_order": "antiferromagnetic"}, "notes_on_the_results": {"notes": ["With 2% less and more volume (steps of 0.02 in ln V), and the shape and atoms relaxed, in the same magnetic order, the pressure changes by +1.43 and −1.31 GPa, which is a bulk modulus of 68.4 GPa. Each 1% of volume changes a by 0.28% and c by 0.45%.", "The r²SCAN gap changes by −34 meV when squeezed and by +33 meV when stretched, so dE/d ln V is 1.68 eV and dE/dP is −24.6 meV per GPa.", "The least direct gap changes by −48 meV when squeezed and by +46 meV when stretched, so its dE/d ln V is 2.34 eV and its dE/dP is −34.2 meV per GPa.", "The integral of the spin density's size, which is 0.81 μB per atom, changes by −0.98% when squeezed and by +0.92% when stretched, so d ln m/d ln V is 0.48.", "The remaining notes are on the crystal's structure and ground state.", "In its magnetic order, a distortion strains the crystal by up to 1.5%, which is averaged out in the structure that is given."]}, "run_times": {"this_property": ["r²SCAN relaxation in a fixed cell, 6 runs (16 atoms, 147 k-points, spin-polarised): from 16 s (1 step) to 35 s (4 steps) on 16 vCPUs (AMD EPYC), summing to 2.8 min.", "r²SCAN single point with band energies, 3 runs (16 atoms, 147 k-points, bands at 31 k-points, spin-polarised): 22 to 30 s each on 16 vCPUs (AMD EPYC), summing to 75 s.", "Together these used 65 vCPU-minutes."]}}